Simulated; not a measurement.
{"film": "amorphous In–Ga–Zn oxide (In:Ga:Zn = 1:1:2)", "defect": "one added H", "method": "Plane-wave PAW DFT in VASP 6.6.1, with the potentials In_d, Ga_d_GW, Zn, O and H, at 450 eV, in a periodic amorphous cell of about 72 metal atoms, made self-consistent at the one k-point (¼, ¼, ¼). Each run begins with a rough one in PBEsol, which in a charged cell gives a BRMIX warning, as it starts from neutral atoms. Every run is a single point at a structure that r²SCAN relaxed in our DFT code, in a cell that a learned potential had quenched. A defect's structure is a minimum from a search about one site. It needn't be the lowest there, nor its charge the stable one. The cell has one defect for about 100 O, and a uniform background cancels any charge. Its O are matched to the perfect film's by the least movement, which also names any vacant site, and a distance from the defect is from the nearest of that site and its H. r²SCAN and LAK are meta-GGAs, and HSE06 is a screened hybrid. A quadrupole coupling, as NMR sees it, is C_Q = eQV_zz/h, where V_zz is the largest principal value in size of the electric field gradient at the nucleus, with the atoms at rest and no spin. η is that tensor's asymmetry, from 0 to 1, and near 1 the sign of C_Q means little. Q is 2.85783 for ²H, −25.58 for ¹⁷O, 772 for ¹¹⁵In, 107 for ⁷¹Ga and 122 for ⁶⁷Zn, in mb (Pyykkö, Mol. Phys. 116, 1328, 2018), the last good to 8%. The cores are frozen, so their polarisation is left out. The atoms described are any H, any hydroxyl's O, the nearest metal to any H on metal and, where electrons are trapped, the nearby metal or pair of metals whose spheres gain most s electrons in r²SCAN. Beside an H, those must also match the metals that hold the electrons in our DFT code. If that leaves no O or no metal, the most changed one is added, which is that within 4 Å whose 1s level the defect moves most, up or down. In, Ga and Zn count as bonded to O within 2.65, 2.35 and 2.5 Å, and to H within 2.45, 2.2 and 2.25, and H to O within 1.3.", "film's_making": "The film is modelled by 8 cubic, periodic and stoichiometric cells of 162 atoms, with no surface and no hydrogen of their own. A learned potential cooled each from a melt, at 30 K/ps from 1,900 to 700 K, at no pressure. Most compositions were cooled more slowly, but those like this one then tend to crystallise. r²SCAN relaxed the cells to zero pressure, though a cube keeps a shear stress of about 1 GPa, and aged them: it put a vacancy (neutral, and +2) or a proton at each O, or a hydride beside each metal atom, relaxed, undid that and relaxed again, and kept any form that was over 0.04 eV lower with no O–O or metal–metal bond. A wider search can still find lower ones. A sputtered or ALD film isn't made so, and its structure may differ.", "known_errors": "Against PySCF's r²SCAN with all electrons in 11 small molecules, the gradients at In, Ga and Zn were on average 10 to 12% too small with the usual potentials, and 2 to 4% with semicore ones, which free the next s and p shells. With either they were about 4% too small at O, and 3% too large at H. In four cells of amorphous InGaZnO₄, semicore potentials raised In's by 10%, Ga's by 9% and Zn's by 4%. No value here is corrected for that. In five defects' cells with the usual potentials, a cutoff of 600 eV or four k-points moved an element's in r²SCAN by under 1% on average. No larger cell was tried, and no second code has repeated a film.", "lab_check": "Against seven measured couplings of Zn, Ga and O in crystalline oxides and hydroxides, r²SCAN's median miss was 20%, which misses our bar of 15%, LAK's 20% and HSE06's 18%. r²SCAN's were 20 to 26% too small at three Ga, 43% at the one Zn, and up to 17% too large at three O. With semicore potentials, which we tried afterwards, its median miss was 18%. We found none at In or H, or in a film.", "series": "Quadrupole couplings: added H atoms in amorphous In–Ga–Zn oxide (In:Ga:Zn = 1:1:2)", "cell": {"name": "cell 2, site 153", "atoms_with_no_defect": "In18 Ga18 Zn36 O90", "side_Å": 12.79, "film's_density_g/cm³": 5.67}, "charge": "+1", "hydrogen_is": "a hydroxyl", "atoms_within_4_Å_of_the_defect_or_described_below,_by_their_numbers_in_this_cell,_xyz_in_Å": "H 162: 0.00 0.00 0.00; O 123: -0.45 -0.02 0.86; O 153: 1.26 -0.25 -1.78; In 14: 0.81 -1.54 1.75; O 84: 2.40 0.45 0.76; In 8: -0.70 0.35 -2.53; Zn 38: 0.62 1.56 2.06; O 128: -2.44 0.40 -1.05; O 76: 0.77 -2.70 0.06; In 13: -2.63 -0.67 0.80; Zn 63: -1.71 2.23 -0.35; Ga 27: 2.57 0.93 -1.03; O 130: -0.07 2.90 0.60; O 134: -0.69 2.40 -2.15; Zn 59: 1.71 -2.28 -1.73; O 157: 1.23 -0.07 3.16; O 90: -2.26 -2.68 0.70; O 95: -1.40 -1.51 -2.96; Zn 48: 0.76 3.51 -1.06; O 82: -2.47 -0.33 2.85; In 10: -1.02 -3.55 -0.86; O 106: 2.41 2.65 -1.55; O 87: -2.73 2.51 1.40", "nuclei": [{"nucleus": "²H of atom 162", "is": "a hydroxyl's H", "neighbours_(and_how_many_O_each_metal_has)": "nearest O at 0.971 and 2.19 Å; its O has In at 2.17 Å (5 O), Zn at 2.26 Å (6 O), In at 2.27 Å (5 O)", "C_Q_MHz": {"r²SCAN": 0.284, "LAK": 0.284, "HSE06": 0.286}, "η": {"r²SCAN": 0.04, "LAK": 0.04, "HSE06": 0.04}}, {"nucleus": "¹⁷O of atom 123", "is": "a hydroxyl's O", "neighbours_(and_how_many_O_each_metal_has)": "In at 2.17 Å (5 O), Zn at 2.26 Å (6 O), In at 2.27 Å (5 O); H at 0.971 Å", "from_the_defect_Å": 0.97, "in_the_perfect_film": "In at 2.12 Å (6 O), Zn at 2.14 Å (5 O), In at 2.16 Å (5 O), Zn at 2.17 Å (5 O)", "moved_from_there_Å": 0.25, "in_the_perfect_film_in_r²SCAN": {"C_Q_MHz": 3.8, "η": 0.41}, "C_Q_MHz": {"r²SCAN": -6.44, "LAK": -6.79, "HSE06": -6.41}, "η": {"r²SCAN": 0.23, "LAK": 0.19, "HSE06": 0.27}}, {"nucleus": "¹¹⁵In of atom 13", "is": "the most changed metal within 4 Å", "neighbours": "O at 2.04, 2.09, 2.14, 2.22 and 2.27 Å; nearest metal Ga at 2.99 Å", "from_the_defect_Å": 2.83, "in_the_perfect_film": "O at 2.05, 2.10, 2.16, 2.18 and 2.26 Å; nearest metal Zn at 2.95 Å", "moved_from_there_Å": 0.13, "in_the_perfect_film_in_r²SCAN": {"C_Q_MHz": 121, "η": 0.09}, "C_Q_MHz": {"r²SCAN": 228, "LAK": 227, "HSE06": 242}, "η": {"r²SCAN": 0.4, "LAK": 0.39, "HSE06": 0.4}}], "other_atoms_within_4_Å": {"columns": "the atom (and its neighbours), its distance from the defect in Å, C_Q in MHz in the perfect film in r²SCAN, the same here in r²SCAN, LAK and HSE06, and η here in r²SCAN", "rows": ["O 153 (InGaZn2) 2.19 2.45 2.30 2.21 2.37 0.47", "In 14 (5 O, was 6 O) 2.47 390 334 -333 -353 0.99", "O 84 (Ga2Zn, was InGa2) 2.55 4.55 -4.16 -3.91 -4.36 0.67", "In 8 (5 O) 2.65 -311 -334 -332 -357 0.76", "Zn 38 (6 O, was 5 O) 2.66 21.1 22.5 23.2 23.0 0.34", "O 128 (In2GaZn) 2.69 2.84 2.70 2.55 2.87 0.58", "O 76 (In2Zn2) 2.81 -2.88 -3.06 -2.81 -3.28 0.82", "Zn 63 (5 O) 2.83 21.6 31.4 32.1 31.7 0.08", "Ga 27 (4 O) 2.91 -12.6 13.1 13.2 14.0 0.90", "O 130 (GaZn3) 2.96 1.96 2.10 2.01 2.15 0.62", "O 134 (InZn3) 3.29 4.45 4.09 3.83 4.28 0.36", "Zn 59 (5 O) 3.33 6.7 -5.6 -5.8 -6.1 0.79", "O 157 (InGaZn) 3.39 -3.79 4.07 3.80 4.27 0.63", "O 90 (In2Zn) 3.57 6.29 6.16 5.76 6.40 0.12", "O 95 (InZn2) 3.61 -2.50 -2.44 -2.17 -2.65 0.62", "Zn 48 (4 O) 3.74 -15.6 18.5 18.8 19.0 0.91", "O 82 (InGaZn) 3.79 4.74 5.21 4.83 5.41 0.58", "In 10 (5 O) 3.79 -108 99 98 108 0.82", "O 106 (GaZn2) 3.91 4.85 4.66 4.33 4.84 0.80", "O 87 (InGaZn2) 3.96 2.65 2.65 2.54 2.70 0.71"]}, "run_times": ["r²SCAN ground state, with core levels and field gradients, in VASP, 2 runs (162 to 163 atoms): 608 to 795 s each on 16 vCPUs (AMD EPYC, Intel Xeon).", "LAK ground state, with core levels and field gradients, in VASP (163 atoms): 731 s on 16 vCPUs (AMD EPYC).", "HSE06 ground state, with core levels and field gradients, in VASP (163 atoms): 3,677 s on 16 vCPUs (AMD EPYC)."]}